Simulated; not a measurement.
{"formula": "TmMo2SbO9", "space_group": "C2/c", "property": "Bader charges", "method": {"name": "r²SCAN, with Bader's analysis of the density", "program": "our DFT code", "known_error": "In our tests on ten compounds of lanthanides with 4f in the core, our DFT code's charge on the lanthanide was 0.03 to 0.08 e higher than VASP's, and no other element's differed by more."}, "notes": ["Sites are numbered by element in the order of the structure's list, and are given only where an element's atoms differ by 0.05 e or more.", "A Bader charge is not an oxidation state: in a salt it's usually smaller, and in an alloy it also counts how the atoms share the space.", "Our own script averages the atoms' charges, and gives any maximum of the density on a bond between two like atoms of a non-metal or metalloid to those atoms.", "The values leave out spin–orbit coupling.", "The remaining notes are on the crystal's structure and ground state.", "Tm is calculated as trivalent, with its 4f electrons held in the core, so their moment and levels are left out. Its PAW file is pslibrary's, regenerated with an added f projector that was set by agreement with VASP.", "Tm's empty 4f level may really lie below the conduction band, and narrow the gap.", "The gap in r²SCAN is usually too narrow, unless a real 4f level lies inside it.", "The ground state's values with spin–orbit coupling are our DFT code's without it, plus the changes that VASP finds in r²SCAN, since our DFT code can't add it with our PAW files that hold 4f electrons in the core."], "values": {"mean_charges_e": {"Tm": 2.34, "Mo": 2.75, "Sb": 2.02, "O": -1.1}, "charges_of_unlike_sites_e": {"O1": -1.3, "O2": -1.0, "O3": -1.07, "O4": -1.0, "O5": -1.07, "O6": -1.04, "O7": -1.06, "O8": -1.16, "O9": -1.16}, "mean_basin_volumes_Å3": {"Tm": 12.0, "Mo": 10.9, "Sb": 22.1, "O": 15.6}}, "structure": {"cell": {"a": 12.823, "b": 13.967, "c": 10.618, "beta": 123.99}, "sites": [["Tm", "4e", 0, 0.1265, 0.25], ["Tm", "4e", 0, 0.6701, 0.25], ["Mo", "8f", 0.1527, 0.1071, 0.0262], ["Mo", "8f", 0.246, 0.1883, 0.6947], ["Sb", "8f", 0.1353, 0.4807, 0.5333], ["O", "8f", 0.0183, 0.4408, 0.6019], ["O", "8f", 0.0814, 0.0134, 0.898], ["O", "8f", 0.082, 0.2154, 0.931], ["O", "8f", 0.1151, 0.2632, 0.2693], ["O", "8f", 0.1311, 0.0889, 0.1749], ["O", "8f", 0.1399, 0.1662, 0.5008], ["O", "8f", 0.1779, 0.2704, 0.7539], ["O", "8f", 0.1864, 0.4084, 0.9215], ["O", "8f", 0.2163, 0.4245, 0.2034]], "relaxed_in": "r²SCAN", "starting_structure": "a calculated one from the Materials Project"}, "ground_state": {"method": "r²SCAN", "program": "our DFT code", "energy_above_hull_meV_per_atom": 0, "magnetic_order_without_4f_moments": "none"}, "run_times": {"this_property": ["Our DFT code, r²SCAN single point with Bader charges (52 atoms, 60 k-points): 40 s on 16 vCPUs (AMD EPYC)."]}}